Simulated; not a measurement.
{"conductor": "CuAl2 (θ phase)", "space_group": "I4/mcm (140)", "shape": "a free-standing (110) film with both faces ending in Al that, as cut, lies 1.35 Å above the next layer, of Al", "atoms_in_the_bare_cut's_repeat": "Al46Cu22", "nominal_thickness_nm_at_r²SCAN's_lattice": 4.8, "series": ["The (110) films of CuAl2 (θ phase) with both faces ending in Al that, as cut, lies 1.35 Å above the next layer, of Al"], "about": "The ballistic conductance counts the channels that are open along the current, with the atoms at rest. It's the most that this perfect periodic structure could pass, with ideal contacts, and isn't a resistivity: a real line conducts far less once it's longer than a mean free path, and roughness can scatter its surface's states most.", "method": "Plane-wave PAW DFT in VASP, in r²SCAN, PBEsol and RPBE, at 450 eV, with the datasets Al and Cu, about 15 Å of vacuum and no dipole correction. The structure is r²SCAN's, and in PBEsol and RPBE it's scaled evenly to that method's own bulk volume, without being relaxed again. The self-consistent run, which gives the work function, has a Gaussian smearing of 0.06 eV, and k-points that span 60 Å or more. In its fixed potential we took the bands and their slopes at 120 k-points in r²SCAN. Our own script then continued each level linearly across its cell of that mesh, found the chemical potential at 300 K, and averaged the number of open channels over the electrons' energies. The bulk's values are calculated likewise, along the same direction. The nominal thickness is that of a layer that holds the conductor's atoms at the bulk's mean volume for an atom. The excess energy is at 0 K, over as much of the bulk crystal as its atoms make, with the rest as Al metal. That is a lower bound, as the conductor may form a richer compound before it can stand beside that element. 1 fΩ m² is 10⁻¹⁵ Ω m², and one quantum is 77.5 µS.", "structure_found_by": "It's a flat cut through the crystal. It keeps r²SCAN's bulk lattice along its plane, in the shortest repeat. PBEsol relaxed all its atoms, both as cut and from a shaken start with no symmetry. The shaken one ended no lower, to within 17 meV, so r²SCAN then relaxed the other. Longer repeats and other packings weren't searched, so it needn't be the lowest form, and a real film might reconstruct or break up. r²SCAN's relaxation has 0.1 eV of smearing, and k-points that span 40 Å or more. With those it also tried a start with parallel moments and one with mixed signs. No moment of 0.1 μB stayed that lowers the cell by 3 meV, so the final runs start with no spin.", "tests": "Our sums gave free electrons' exact conductance within 1% in one, two and three dimensions, but they can miscount at a node or a small gap, usually upwards, unless the mesh there is very fine. Several metals' bulk conductances are within about 1% of those that a second code, our DFT code, gave by another method, and CoSi's and CuAl2's within 3%. A finer mesh moved most tested bulks' by at most about 1%. In seven films, of Cu, Ru, Mo, NiAl, MoP, CoSi and NbAs, a cutoff of 600 eV, 5 Å more vacuum, denser k-points or a finer mesh for the bands moved r²SCAN's conductance by at most 1.1%, its excess energy by 0.4% and its work function by 0.03 eV (0.7%). ", "lab_check": "The conductance hasn't been checked against measurements. The work functions missed our check, on 24 clean faces of ten elements, in films of 1.5 nm or more, against Derry, Kern and Worth's recommended values (as arXiv:1902.07811 quotes them). On average r²SCAN's were 0.28 eV (5.9%) off, PBEsol's 0.20 eV (4.2%) and RPBE's 0.41 eV (8.7%), mostly too low, where our mark was 5%. Their changes between faces were 38 to 43% off, against a mark of 35%, though about 89% had the right sign.", "results": {"r²SCAN": {"ballistic_conductance_along": {"[001]": {"in_quanta_of_2e2_over_h_per_nm_of_width": 52.4, "per_area_of_the_cross_section_per_fOhm_m2": 0.845, "the_bulk's_per_fOhm_m2": 1.11, "over_the_bulk's": 0.758, "quanta_with_the_chemical_potential_shifted_by_eV": {"-0.2": 49.8, "-0.1": 51.5, "+0.1": 53.2, "+0.2": 52.6}, "conductivity_over_the_bulk's_if_all_states_had_one_lifetime": 0.63}, "[1-1-1]": {"in_quanta_of_2e2_over_h_per_nm_of_width": 46.6, "per_area_of_the_cross_section_per_fOhm_m2": 0.751, "the_bulk's_per_fOhm_m2": 0.955, "over_the_bulk's": 0.786, "quanta_with_the_chemical_potential_shifted_by_eV": {"-0.2": 44.9, "-0.1": 45.7, "+0.1": 46.8, "+0.2": 46.4}, "conductivity_over_the_bulk's_if_all_states_had_one_lifetime": 0.627}}, "density_of_states_at_the_chemical_potential_per_eV_and_atom_of_the_conductor": 0.33, "the_bulk's_density_of_states": 0.309, "work_function_eV": 4.5, "excess_energy_eV_per_atom": 0.042, "excess_energy_per_nominal_surface_J_m2": 1.12}, "PBEsol": {"lengths_scaled_by": 1.0025, "ballistic_conductance_along": {"[001]": {"in_quanta_of_2e2_over_h_per_nm_of_width": 55.6, "per_area_of_the_cross_section_per_fOhm_m2": 0.894, "the_bulk's_per_fOhm_m2": 1.14, "over_the_bulk's": 0.782, "quanta_with_the_chemical_potential_shifted_by_eV": {"-0.2": 54.0, "-0.1": 55.3, "+0.1": 55.5, "+0.2": 54.2}, "conductivity_over_the_bulk's_if_all_states_had_one_lifetime": 0.656}, "[1-1-1]": {"in_quanta_of_2e2_over_h_per_nm_of_width": 49.0, "per_area_of_the_cross_section_per_fOhm_m2": 0.788, "the_bulk's_per_fOhm_m2": 0.983, "over_the_bulk's": 0.801, "quanta_with_the_chemical_potential_shifted_by_eV": {"-0.2": 49.0, "-0.1": 49.0, "+0.1": 48.8, "+0.2": 47.6}, "conductivity_over_the_bulk's_if_all_states_had_one_lifetime": 0.651}}, "density_of_states_at_the_chemical_potential_per_eV_and_atom_of_the_conductor": 0.344, "the_bulk's_density_of_states": 0.327, "work_function_eV": 4.45, "excess_energy_eV_per_atom": 0.045, "excess_energy_per_nominal_surface_J_m2": 1.19}, "RPBE": {"lengths_scaled_by": 1.0202, "ballistic_conductance_along": {"[001]": {"in_quanta_of_2e2_over_h_per_nm_of_width": 55.0, "per_area_of_the_cross_section_per_fOhm_m2": 0.869, "the_bulk's_per_fOhm_m2": 1.13, "over_the_bulk's": 0.769, "quanta_with_the_chemical_potential_shifted_by_eV": {"-0.2": 54.3, "-0.1": 54.8, "+0.1": 54.8, "+0.2": 53.2}, "conductivity_over_the_bulk's_if_all_states_had_one_lifetime": 0.642}, "[1-1-1]": {"in_quanta_of_2e2_over_h_per_nm_of_width": 49.0, "per_area_of_the_cross_section_per_fOhm_m2": 0.774, "the_bulk's_per_fOhm_m2": 0.971, "over_the_bulk's": 0.797, "quanta_with_the_chemical_potential_shifted_by_eV": {"-0.2": 50.0, "-0.1": 49.3, "+0.1": 48.8, "+0.2": 47.7}, "conductivity_over_the_bulk's_if_all_states_had_one_lifetime": 0.645}}, "density_of_states_at_the_chemical_potential_per_eV_and_atom_of_the_conductor": 0.351, "the_bulk's_density_of_states": 0.335, "work_function_eV": 4.33, "excess_energy_eV_per_atom": 0.038, "excess_energy_per_nominal_surface_J_m2": 0.97}}, "agreement_on_the_conductance_per_area": {"[001]": {"range_across_methods_as_percent_of_their_mean": 6, "it_is": "below the bulk's in every method"}, "[1-1-1]": {"range_across_methods_as_percent_of_their_mean": 5, "it_is": "below the bulk's in every method"}}, "inside_the_film": {"about": "In r²SCAN. The shares of the conductance along [001] weigh each state by its projections on the atoms' spheres, which favour d orbitals.", "layers": 45, "spacings_of_the_top_layers_in_the_bulk_and_here_A": [[1.349, 1.254], [0.77, 0.885], [0.77, 0.702]], "percent_of_the_conductance_by_layer_from_the_top": [["Al2", 2.1], ["Al", 0.9], ["Cu2", 4.9], ["Al", 0.9], ["Al2", 2.0], ["Al", 1.0], ["Cu2", 4.8], ["Al", 1.0], ["Al2", 2.0], ["Al", 1.0], ["Cu2", 5.0], ["Al", 1.0], ["Al2", 2.0], ["Al", 1.0], ["Cu2", 5.0], ["Al", 1.0], ["Al2", 2.1], ["Al", 1.0], ["Cu2", 5.0], ["Al", 1.0], ["Al2", 2.0], ["Al", 1.0], ["Cu2", 5.0], ["Al", 1.0], ["Al2", 2.0], ["Al", 1.0], ["Cu2", 5.0], ["Al", 1.0], ["Al2", 2.1], ["Al", 1.0], ["Cu2", 5.0], ["Al", 1.0], ["Al2", 2.0], ["Al", 1.0], ["Cu2", 5.0], ["Al", 1.0], ["Al2", 2.0], ["Al", 1.0], ["Cu2", 4.9], ["Al", 1.0], ["Al2", 2.0], ["Al", 0.9], ["Cu2", 5.0], ["Al", 0.9], ["Al2", 2.1]], "surface_states": {"about": "States with over three quarters of their weight within 5 Å of the outermost atoms. We haven't tested which of them are topological.", "percent_of_the_conductance": 0, "percent_of_the_atoms_that_lie_there": 24}}, "structure_in_r²SCAN": {"repeat_A": [[4.7938, 0.0, 0.0], [2.3969, 4.2391, 0.0]], "currents'_directions": {"[001]": [1.0, 0.0, 0.0], "[1-1-1]": [0.492, -0.87, 0.0]}, "atoms_A": [["Al", 2.397, 3.483, 7.49], ["Al", 2.397, 0.756, 7.49], ["Al", 4.794, 2.12, 8.744], ["Cu", 5.992, 4.239, 9.629], ["Cu", 3.595, 4.239, 9.629], ["Al", 2.397, 2.12, 10.331], ["Al", 4.794, 3.464, 11.732], ["Al", 0.0, 0.776, 11.732], ["Al", 2.397, 2.12, 13.059], ["Cu", 3.595, 4.239, 13.841], ["Cu", 5.992, 4.239, 13.841], ["Al", 4.794, 2.12, 14.604], ["Al", 2.397, 3.467, 15.961], ["Al", 2.397, 0.772, 15.961], ["Al", 4.794, 2.12, 17.305], ["Cu", 5.992, 4.239, 18.08], ["Cu", 3.595, 4.239, 18.08], ["Al", 2.397, 2.12, 18.846], ["Al", 4.794, 3.469, 20.2], ["Al", 0.0, 0.77, 20.2], ["Al", 2.397, 2.12, 21.55], ["Cu", 3.595, 4.239, 22.319], ["Cu", 5.992, 4.239, 22.319], ["Al", 4.794, 2.12, 23.091], ["Al", 2.397, 3.469, 24.441], ["Al", 2.397, 0.77, 24.441], ["Al", 4.794, 2.12, 25.789], ["Cu", 5.992, 4.239, 26.561], ["Cu", 3.595, 4.239, 26.561], ["Al", 2.397, 2.12, 27.334], ["Al", 4.794, 3.468, 28.68], ["Al", 0.0, 0.771, 28.68], ["Al", 2.397, 2.12, 30.03], ["Cu", 3.595, 4.239, 30.8], ["Cu", 5.992, 4.239, 30.8], ["Al", 4.794, 2.12, 31.57], ["Al", 2.397, 3.468, 32.92], ["Al", 2.397, 0.771, 32.92], ["Al", 4.794, 2.12, 34.266], ["Cu", 5.992, 4.239, 35.039], ["Cu", 3.595, 4.239, 35.039], ["Al", 2.397, 2.12, 35.811], ["Al", 4.794, 3.469, 37.159], ["Al", 0.0, 0.77, 37.159], ["Al", 2.397, 2.12, 38.509], ["Cu", 3.595, 4.239, 39.281], ["Cu", 5.992, 4.239, 39.281], ["Al", 4.794, 2.12, 40.05], ["Al", 2.397, 3.469, 41.4], ["Al", 2.397, 0.77, 41.4], ["Al", 4.794, 2.12, 42.754], ["Cu", 5.992, 4.239, 43.52], ["Cu", 3.595, 4.239, 43.52], ["Al", 2.397, 2.12, 44.295], ["Al", 4.794, 3.467, 45.639], ["Al", 0.0, 0.772, 45.639], ["Al", 2.397, 2.12, 46.996], ["Cu", 3.595, 4.239, 47.759], ["Cu", 5.992, 4.239, 47.759], ["Al", 4.794, 2.12, 48.541], ["Al", 2.397, 3.464, 49.868], ["Al", 2.397, 0.776, 49.868], ["Al", 4.794, 2.12, 51.269], ["Cu", 5.992, 4.239, 51.971], ["Cu", 3.595, 4.239, 51.971], ["Al", 2.397, 2.12, 52.856], ["Al", 4.794, 3.483, 54.11], ["Al", 0.0, 0.756, 54.11]]}, "run_times": ["r²SCAN relaxation of a bulk crystal, in VASP, 4 runs (1 to 6 atoms): 12 to 274 s each on 16 vCPUs (AMD EPYC).", "r²SCAN bands of a bulk crystal, in VASP (6 atoms): 454 s on 32 vCPUs (AMD EPYC).", "PBEsol relaxation of a bulk crystal, in VASP, 4 runs (1 to 6 atoms): 6 to 126 s each on 16 vCPUs (AMD EPYC).", "PBEsol bands of a bulk crystal, in VASP (6 atoms): 163 s on 32 vCPUs (AMD EPYC).", "RPBE relaxation of a bulk crystal, in VASP, 4 runs (1 to 6 atoms): 6 to 134 s each on 16 vCPUs (AMD EPYC).", "RPBE bands of a bulk crystal, in VASP (6 atoms): 176 s on 32 vCPUs (Intel Xeon).", "PBEsol relaxation of a film, in VASP, 2 runs (68 atoms): 2,482 to 9,627 s each on 32 vCPUs (AMD EPYC).", "r²SCAN relaxation of a film, in VASP (68 atoms): 11,529 s on 32 vCPUs (AMD EPYC).", "r²SCAN single point of a film, in VASP, 2 runs (68 atoms): 25,144 to 52,245 s each on 32 vCPUs (Intel Xeon).", "r²SCAN bands of a film, in VASP (68 atoms): 18,836 s on 32 vCPUs (Intel Xeon).", "r²SCAN single point of a bulk crystal, in VASP, 2 runs (1 to 6 atoms): 20 to 382 s each on 16 vCPUs (AMD EPYC).", "PBEsol bands of a film, in VASP (68 atoms): 9,316 s on 32 vCPUs (Intel Xeon).", "PBEsol single point of a bulk crystal, in VASP, 2 runs (1 to 6 atoms): 5 to 424 s each on 16 vCPUs (AMD EPYC).", "RPBE bands of a film, in VASP (68 atoms): 8,868 s on 32 vCPUs (AMD EPYC).", "RPBE single point of a bulk crystal, in VASP, 2 runs (1 to 6 atoms): 37 to 441 s each on 16 vCPUs (AMD EPYC)."]}